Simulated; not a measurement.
{"formula": "CuMn5Se8", "space_group": "F-43m", "property": "magnetic moments under pressure", "method": {"name": "r²SCAN, from cells of slightly less and more volume with the shape and atoms relaxed, at 0 K", "program": "dft", "known_error": "In our tests of r²SCAN on three strongly magnetic metals, the net moment's fall with pressure was within 12% of the measured one in two of them, but three times too small in YFe₂, and in 29 crystals whose d ln m/d ln V was 1 or more, another meta-GGA found no magnetic order in half, and typically differed by a factor of two in the rest."}, "notes": ["r²SCAN can give V, Cr or Mn moments that are too large, or that the real metal lacks, and may then make it far too soft. In one test, on ten metals in which a third or more of the atoms were of those elements and had at least 1 μB, three bulk moduli were 24 to 43% below the measured ones, and the rest within 18%.", "The remaining notes are on the crystal's structure and ground state.", "Without a U, r²SCAN can turn an insulating sulfide or selenide with moments into a metal, as r²SCAN did GaV₄S₈ in our tests, though most such metals had no gap in HSE06 either.", "r²SCAN can give a metal moments that are too large, or that the real one lacks, and can choose the wrong order.", "r²SCAN's large moments on Mn made several metals' volumes over 5% too large in our tests."], "caution": "The crystal's structure or ground state is in some doubt; see the notes after the results.", "structure": {"cell": {"a": 10.621}, "sites": [["Cu", "4a", 0, 0, 0], ["Mn", "4c", 0.25, 0.25, 0.25], ["Mn", "16e", 0.628, 0.628, 0.628], ["Se", "16e", 0.3843, 0.3843, 0.3843], ["Se", "16e", 0.8691, 0.8691, 0.8691]], "relaxed_in": "r²SCAN", "starting_structure": "a calculated one from the Alexandria database"}, "values": {"log_moment_slope_with_log_volume": 0.51, "hydrostatic_bulk_modulus_GPa": 68.7}, "ground_state": {"method": "r²SCAN", "program": "dft", "energy_above_hull_meV_per_atom": 17, "magnetic_order": "ferromagnetic"}, "notes_on_the_results": {"notes": ["With 2% less and more volume (steps of 0.02 in ln V), and the shape and atoms relaxed, in the same magnetic order, the pressure changes by +1.44 and −1.31 GPa, which is a bulk modulus of 68.7 GPa.", "The integral of the spin density's size, which is 1.63 μB per atom, changes by −1.02% when squeezed and by +1.02% when stretched, so d ln m/d ln V is 0.51. The net moment doesn't change.", "The remaining notes are on the crystal's structure and ground state.", "The Mn ions lie on a symmetry axis and, by a rough count from the net moment, may have their d level partly filled, and no run started from a Jahn–Teller distortion that alternates from ion to ion. So r²SCAN could have missed a gap that needs such a distortion, or an order of the orbitals or charges."]}, "run_times": {"this_property": ["r²SCAN relaxation in a fixed cell, 3 runs (14 atoms, 7×7×7 k-mesh, spin-polarised): from 27 s (3 steps) to 33 s (2 steps) on 16 vCPUs (AMD EPYC), summing to 92 s."]}}